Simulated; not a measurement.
{"material": "amorphous Ti₀.₈Hf₀.₂O₁.₄₅N₀.₃₆ on GaN", "family": "amorphous insulators on GaN and silicon carbide", "design": {"channel": "GaN", "host": "Ti", "guest": "Hf", "share": 0.2, "nitrogen": 0.2}, "what": "one periodic stack of amorphous Ti₀.₈Hf₀.₂O₁.₄₅N₀.₃₆ and GaN(0001), with two interfaces", "formula": "Ga120Hf8Ti32H18N136O65", "method": "Quenched from the melt with the learned potential PET-MAD, and partly relaxed in r²SCAN with the channel's inner planes held. The barriers use this stack's line-up, HSE06 edges for the channel, and dielectric-dependent PBE0 edges for the vibrating glass. The channel is two mirrored halves, whose backs are capped with hydrogen and face each other across a gap.", "check_against_measurements": {"summary": "Barriers for holes were compared with 18 photoemission values from three groups, mostly of simple oxides on GaN. A change of insulator within one group's values was 0.63 eV off, against 1.03 eV for predicting no change, but among the metal oxides alone it was hardly better than predicting no change. Barriers for electrons failed the same check (1.6 eV off, no better than no change), and oxynitrides, the interface's own dipole and the other properties are unchecked.", "properties": {"barrier for holes": {"bar": "missed, with an error in a change of 0.63 eV, where 0.5 was allowed and predicting no change gives 1.03", "least_change_taken_as_resolved": "0.65 eV"}}, "failed": {"barrier for electrons": "an error in a change of 1.63 eV, against a bar of 0.50 and 1.60 for predicting no change"}}, "known_limit": "Against 12 measured cases on GaN and SiC, ten of this method's conduction edges were within about 0.8 eV, as often high as low. MgO's was about 3 eV too low, and that of an oxide of Al and Ti 1.5 eV too high. So a change in the barrier for electrons between insulators was no better than predicting none.", "caveats": ["By our own rule, a cell is partly crystallised if its cations' strongest Bragg peak is over half a perfect crystal's. Glassy ones have 0.15 to 0.4 of it, and some lie between.", "The hybrid's gaps of these glasses can miss those of real films by about 2 eV either way. Silica's is 9.9 eV against a measured 8.9 (Afanas'ev and Stesmans, 2000), and MgO's barriers on GaN are 2.3 eV for holes and 0.1 for electrons, against a measured 1.2 and 2.8 (Supardan and colleagues, 2019)."], "against_photoemission": "This very pair wasn't compared. In the check's TiO₂ on GaN, the insulator's conduction edge over the channel's valence edge is 0.53 eV above one group's measured value, and the barrier for holes is 0.34 eV above one group's measured value. Nitrogen moves the valence edge, and this design may miss by another amount.", "quench_ps": 13.8, "partly_crystallised": false, "strongest_bragg_peak_of_the_cations": 0.281, "barriers_ev": {"electrons": 0.265, "holes": 0.396}, "r2scan_gap_at_one_k_point_ev": 2.071, "largest_force_left_ev_angstrom": 0.673, "structure_from_learned_potential": {"lattice_angstrom": [[9.567, 5.524, 0.0], [-9.567, 5.524, 0.0], [0.0, 0.0, 44.532]], "sites_fractional": [["Ga", 0.9959, 0.5017, 0.628], ["Ga", 0.1662, 0.8366, 0.6292], ["Ga", 0.9977, 0.9985, 0.6306], ["Ga", 0.1657, 0.3364, 0.6288], ["Ga", 0.3323, 0.6701, 0.6304], ["Ga", 0.33, 0.1666, 0.6323], ["Ga", 0.4936, 0.4985, 0.6318], ["Ga", 0.6633, 0.8303, 0.6313], ["Ga", 0.4998, 0.0062, 0.6264], ["Ga", 0.663, 0.3333, 0.6316], ["Ga", 0.8278, 0.6649, 0.6313], ["Ga", 0.8313, 0.1676, 0.6302], ["N", 0.1646, 0.6683, 0.6158], ["N", 0.3299, 0.0033, 0.6144], ["N", 0.1639, 0.1676, 0.6162], ["N", 0.3322, 0.5038, 0.6154], ["N", 0.5002, 0.8357, 0.6156], ["N", 0.4963, 0.3331, 0.6165], ["N", 0.6622, 0.6637, 0.616], ["N", 0.8304, 0.9991, 0.6171], ["N", 0.6686, 0.1715, 0.6149], ["N", 0.8282, 0.4999, 0.6158], ["N", 0.9955, 0.8296, 0.6161], ["N", 0.9971, 0.3341, 0.615], ["Ga", 0.1669, 0.6671, 0.5717], ["Ga", 0.3325, 0.001, 0.5712], ["Ga", 0.1669, 0.1666, 0.5722], ["Ga", 0.334, 0.5007, 0.5718], ["Ga", 0.5005, 0.8331, 0.5718], ["Ga", 0.4994, 0.3332, 0.5726], ["Ga", 0.6659, 0.6658, 0.5723], ["Ga", 0.8328, 0.9997, 0.5725], ["Ga", 0.6678, 0.1684, 0.5714], ["Ga", 0.8318, 0.4999, 0.5719], ["Ga", 0.9989, 0.8322, 0.5721], ["Ga", 0.9996, 0.3331, 0.5715], ["N", 0.0, 0.5, 0.5574], ["N", 0.1667, 0.8333, 0.5574], ["N", 0.0, 0.0, 0.5574], ["N", 0.1667, 0.3333, 0.5574], ["N", 0.3333, 0.6667, 0.5574], ["N", 0.3333, 0.1667, 0.5574], ["N", 0.5, 0.5, 0.5574], ["N", 0.6667, 0.8333, 0.5574], ["N", 0.5, 0.0, 0.5574], ["N", 0.6667, 0.3333, 0.5574], ["N", 0.8333, 0.6667, 0.5574], ["N", 0.8333, 0.1667, 0.5574], ["Ga", 0.0, 0.5, 0.5134], ["Ga", 0.1667, 0.8333, 0.5134], ["Ga", 0.0, 0.0, 0.5134], ["Ga", 0.1667, 0.3333, 0.5134], ["Ga", 0.3333, 0.6667, 0.5134], ["Ga", 0.3333, 0.1667, 0.5134], ["Ga", 0.5, 0.5, 0.5134], ["Ga", 0.6667, 0.8333, 0.5134], ["Ga", 0.5, 0.0, 0.5134], ["Ga", 0.6667, 0.3333, 0.5134], ["Ga", 0.8333, 0.6667, 0.5134], ["Ga", 0.8333, 0.1667, 0.5134], ["N", 0.1667, 0.6667, 0.499], ["N", 0.3333, 1.0, 0.499], ["N", 0.1667, 0.1667, 0.499], ["N", 0.3333, 0.5, 0.499], ["N", 0.5, 0.8333, 0.499], ["N", 0.5, 0.3333, 0.499], ["N", 0.6667, 0.6667, 0.499], ["N", 0.8333, 1.0, 0.499], ["N", 0.6667, 0.1667, 0.499], ["N", 0.8333, 0.5, 0.499], ["N", 0.0, 0.8333, 0.499], ["N", 1.0, 0.3333, 0.499], ["Ga", 0.1667, 0.6667, 0.4551], ["Ga", 0.3333, 1.0, 0.4551], ["Ga", 0.1667, 0.1667, 0.4551], ["Ga", 0.3333, 0.5, 0.4551], ["Ga", 0.5, 0.8333, 0.4551], ["Ga", 0.5, 0.3333, 0.4551], ["Ga", 0.6667, 0.6667, 0.4551], ["Ga", 0.8333, 1.0, 0.4551], ["Ga", 0.6667, 0.1667, 0.4551], ["Ga", 0.8333, 0.5, 0.4551], ["Ga", 0.0, 0.8333, 0.4551], ["Ga", 1.0, 0.3333, 0.4551], ["N", 0.0, 0.5, 0.4407], ["N", 0.1667, 0.8333, 0.4407], ["N", 0.0, 0.0, 0.4407], ["N", 0.1667, 0.3333, 0.4407], ["N", 0.3333, 0.6667, 0.4407], ["N", 0.3333, 0.1667, 0.4407], ["N", 0.5, 0.5, 0.4407], ["N", 0.6667, 0.8333, 0.4407], ["N", 0.5, 0.0, 0.4407], ["N", 0.6667, 0.3333, 0.4407], ["N", 0.8333, 0.6667, 0.4407], ["N", 0.8333, 0.1667, 0.4407], ["Ga", 0.0, 0.5, 0.3968], ["Ga", 0.1667, 0.8333, 0.3968], ["Ga", 0.0, 0.0, 0.3968], ["Ga", 0.1667, 0.3333, 0.3968], ["Ga", 0.3333, 0.6667, 0.3968], ["Ga", 0.3333, 0.1667, 0.3968], ["Ga", 0.5, 0.5, 0.3968], ["Ga", 0.6667, 0.8333, 0.3968], ["Ga", 0.5, 0.0, 0.3968], ["Ga", 0.6667, 0.3333, 0.3968], ["Ga", 0.8333, 0.6667, 0.3968], ["Ga", 0.8333, 0.1667, 0.3968], ["N", 0.1667, 0.6667, 0.3824], ["N", 0.3333, 1.0, 0.3824], ["N", 0.1667, 0.1667, 0.3824], ["N", 0.3333, 0.5, 0.3824], ["N", 0.5, 0.8333, 0.3824], ["N", 0.5, 0.3333, 0.3824], ["N", 0.6667, 0.6667, 0.3824], ["N", 0.8333, 1.0, 0.3824], ["N", 0.6667, 0.1667, 0.3824], ["N", 0.8333, 0.5, 0.3824], ["N", 0.0, 0.8333, 0.3824], ["N", 1.0, 0.3333, 0.3824], ["H", 0.3333, 1.0, 0.3595], ["H", 0.1667, 0.1667, 0.3595], ["H", 0.3333, 0.5, 0.3595], ["H", 0.5, 0.8333, 0.3595], ["H", 0.6667, 0.6667, 0.3595], ["H", 0.6667, 0.1667, 0.3595], ["H", 0.8333, 0.5, 0.3595], ["H", 0.0, 0.8333, 0.3595], ["H", 1.0, 0.3333, 0.3595], ["Ga", 0.0, 0.4976, 0.0011], ["Ga", 0.1649, 0.8321, 0.9999], ["Ga", 0.9994, 0.999, 0.9992], ["Ga", 0.167, 0.332, 0.999], ["Ga", 0.3309, 0.6613, 0.9998], ["Ga", 0.3333, 0.1668, 0.9997], ["Ga", 0.4991, 0.4957, 0.0028], ["Ga", 0.6643, 0.8279, 0.9996], ["Ga", 0.5014, 0.9982, 0.9992], ["Ga", 0.6673, 0.3316, 0.9995], ["Ga", 0.8282, 0.6613, 0.9992], ["Ga", 0.8349, 0.1647, 0.9989], ["N", 0.166, 0.6658, 0.0142], ["N", 0.3338, 0.9992, 0.0132], ["N", 0.166, 0.1655, 0.0145], ["N", 0.3316, 0.4971, 0.015], ["N", 0.4973, 0.8288, 0.0134], ["N", 0.5022, 0.3295, 0.0151], ["N", 0.6663, 0.6641, 0.0153], ["N", 0.8299, 0.9955, 0.0137], ["N", 0.6684, 0.1652, 0.0135], ["N", 0.8344, 0.4993, 0.0142], ["N", 0.9955, 0.8297, 0.0132], ["N", 0.0009, 0.3321, 0.0143], ["Ga", 0.1668, 0.6667, 0.0582], ["Ga", 0.3338, 0.0003, 0.0577], ["Ga", 0.1667, 0.1668, 0.058], ["Ga", 0.3325, 0.4994, 0.0585], ["Ga", 0.4998, 0.8326, 0.0578], ["Ga", 0.5005, 0.3324, 0.0586], ["Ga", 0.6673, 0.6669, 0.0586], ["Ga", 0.833, 0.9995, 0.0577], ["Ga", 0.6674, 0.1667, 0.0577], ["Ga", 0.8334, 0.5001, 0.0582], ["Ga", 0.999, 0.8329, 0.0577], ["Ga", 0.0003, 0.3329, 0.0581], ["N", 0.0, 0.5, 0.0727], ["N", 0.1667, 0.8333, 0.0727], ["N", 0.0, 0.0, 0.0727], ["N", 0.1667, 0.3333, 0.0727], ["N", 0.3333, 0.6667, 0.0727], ["N", 0.3333, 0.1667, 0.0727], ["N", 0.5, 0.5, 0.0727], ["N", 0.6667, 0.8333, 0.0727], ["N", 0.5, 0.0, 0.0727], ["N", 0.6667, 0.3333, 0.0727], ["N", 0.8333, 0.6667, 0.0727], ["N", 0.8333, 0.1667, 0.0727], ["Ga", 0.0, 0.5, 0.1166], ["Ga", 0.1667, 0.8333, 0.1166], ["Ga", 0.0, 0.0, 0.1166], ["Ga", 0.1667, 0.3333, 0.1166], ["Ga", 0.3333, 0.6667, 0.1166], ["Ga", 0.3333, 0.1667, 0.1166], ["Ga", 0.5, 0.5, 0.1166], ["Ga", 0.6667, 0.8333, 0.1166], ["Ga", 0.5, 0.0, 0.1166], ["Ga", 0.6667, 0.3333, 0.1166], ["Ga", 0.8333, 0.6667, 0.1166], ["Ga", 0.8333, 0.1667, 0.1166], ["N", 0.1667, 0.6667, 0.131], ["N", 0.3333, 1.0, 0.131], ["N", 0.1667, 0.1667, 0.131], ["N", 0.3333, 0.5, 0.131], ["N", 0.5, 0.8333, 0.131], ["N", 0.5, 0.3333, 0.131], ["N", 0.6667, 0.6667, 0.131], ["N", 0.8333, 1.0, 0.131], ["N", 0.6667, 0.1667, 0.131], ["N", 0.8333, 0.5, 0.131], ["N", 0.0, 0.8333, 0.131], ["N", 1.0, 0.3333, 0.131], ["Ga", 0.1667, 0.6667, 0.175], ["Ga", 0.3333, 1.0, 0.175], ["Ga", 0.1667, 0.1667, 0.175], ["Ga", 0.3333, 0.5, 0.175], ["Ga", 0.5, 0.8333, 0.175], ["Ga", 0.5, 0.3333, 0.175], ["Ga", 0.6667, 0.6667, 0.175], ["Ga", 0.8333, 1.0, 0.175], ["Ga", 0.6667, 0.1667, 0.175], ["Ga", 0.8333, 0.5, 0.175], ["Ga", 0.0, 0.8333, 0.175], ["Ga", 1.0, 0.3333, 0.175], ["N", 0.0, 0.5, 0.1893], ["N", 0.1667, 0.8333, 0.1893], ["N", 0.0, 0.0, 0.1893], ["N", 0.1667, 0.3333, 0.1893], ["N", 0.3333, 0.6667, 0.1893], ["N", 0.3333, 0.1667, 0.1893], ["N", 0.5, 0.5, 0.1893], ["N", 0.6667, 0.8333, 0.1893], ["N", 0.5, 0.0, 0.1893], ["N", 0.6667, 0.3333, 0.1893], ["N", 0.8333, 0.6667, 0.1893], ["N", 0.8333, 0.1667, 0.1893], ["Ga", 0.0, 0.5, 0.2333], ["Ga", 0.1667, 0.8333, 0.2333], ["Ga", 0.0, 0.0, 0.2333], ["Ga", 0.1667, 0.3333, 0.2333], ["Ga", 0.3333, 0.6667, 0.2333], ["Ga", 0.3333, 0.1667, 0.2333], ["Ga", 0.5, 0.5, 0.2333], ["Ga", 0.6667, 0.8333, 0.2333], ["Ga", 0.5, 0.0, 0.2333], ["Ga", 0.6667, 0.3333, 0.2333], ["Ga", 0.8333, 0.6667, 0.2333], ["Ga", 0.8333, 0.1667, 0.2333], ["N", 0.1667, 0.6667, 0.2477], ["N", 0.3333, 1.0, 0.2477], ["N", 0.1667, 0.1667, 0.2477], ["N", 0.3333, 0.5, 0.2477], ["N", 0.5, 0.8333, 0.2477], ["N", 0.5, 0.3333, 0.2477], ["N", 0.6667, 0.6667, 0.2477], ["N", 0.8333, 1.0, 0.2477], ["N", 0.6667, 0.1667, 0.2477], ["N", 0.8333, 0.5, 0.2477], ["N", 0.0, 0.8333, 0.2477], ["N", 1.0, 0.3333, 0.2477], ["H", 0.3333, 1.0, 0.2706], ["H", 0.1667, 0.1667, 0.2706], ["H", 0.3333, 0.5, 0.2706], ["H", 0.5, 0.8333, 0.2706], ["H", 0.6667, 0.6667, 0.2706], ["H", 0.6667, 0.1667, 0.2706], ["H", 0.8333, 0.5, 0.2706], ["H", 0.0, 0.8333, 0.2706], ["H", 1.0, 0.3333, 0.2706], ["Ti", 0.4694, 0.319, 0.6942], ["N", 0.523, 0.8538, 0.7639], ["O", 0.1612, 0.6523, 0.9108], ["O", 0.1423, 0.036, 0.8411], ["Ti", 0.6432, 0.6497, 0.6954], ["O", 0.8762, 0.8354, 0.8563], ["O", 0.1785, 0.3793, 0.8265], ["O", 0.4941, 0.4907, 0.9615], ["O", 0.9394, 0.6628, 0.9096], ["O", 0.0008, 0.1829, 0.8567], ["O", 0.8545, 0.0356, 0.9048], ["Hf", 0.9215, 0.9338, 0.7527], ["N", 0.469, 0.5114, 0.9078], ["N", 0.3366, 0.3093, 0.8544], ["Ti", 0.3819, 0.7442, 0.792], ["O", 0.5208, 0.8878, 0.819], ["Hf", 0.8219, 0.5039, 0.7034], ["O", 0.1573, 0.3715, 0.6694], ["Ti", 0.6579, 0.1846, 0.6981], ["O", 0.6508, 0.7863, 0.9583], ["O", 0.4067, 0.6007, 0.7983], ["O", 0.0398, 0.8556, 0.7344], ["O", 0.3793, 0.121, 0.7735], ["Hf", 0.9549, 0.0104, 0.8276], ["O", 0.1439, 0.4718, 0.7172], ["Ti", 0.6426, 0.6427, 0.9392], ["O", 0.6614, 0.7939, 0.672], ["O", 0.2007, 0.8633, 0.6709], ["O", 0.2412, 0.5073, 0.8883], ["O", 0.7425, 0.7237, 0.9016], ["Ti", 0.3548, 0.4319, 0.8192], ["O", 0.0871, 0.1071, 0.7287], ["Ti", 0.0519, 0.4743, 0.7568], ["O", 0.7845, 0.0109, 0.7486], ["Ti", 0.6715, 0.2919, 0.8737], ["Ti", 0.8556, 0.1956, 0.8818], ["O", 0.8031, 0.638, 0.6736], ["O", 0.9724, 0.4922, 0.6705], ["N", 0.5364, 0.1981, 0.727], ["Ti", 0.5073, 0.4253, 0.8762], ["O", 0.3564, 0.3289, 0.7869], ["N", 0.6525, 0.3259, 0.6749], ["O", 0.099, 0.0652, 0.7855], ["Ti", 0.8381, 0.475, 0.9363], ["O", 0.0697, 0.7964, 0.7938], ["O", 0.1118, 0.335, 0.7651], ["Ti", 0.3332, 0.3338, 0.9387], ["N", 0.2064, 0.2186, 0.9056], ["O", 0.822, 0.3697, 0.9033], ["N", 0.324, 0.1693, 0.6753], ["Ti", 0.6229, 0.8601, 0.7302], ["O", 0.4883, 0.2497, 0.8916], ["Hf", 0.2845, 0.1106, 0.8773], ["O", 0.2901, 0.6244, 0.9586], ["O", 0.0662, 0.5114, 0.8403], ["Ti", 0.0025, 0.1551, 0.937], ["O", 0.992, 0.5971, 0.7352], ["Ti", 0.3267, 0.5436, 0.695], ["Ti", 0.4552, 0.0059, 0.7509], ["Ti", 0.4929, 0.3, 0.7577], ["O", 0.8749, 0.1718, 0.9586], ["O", 0.3732, 0.9243, 0.9017], ["O", 0.6501, 0.4939, 0.72], ["O", 0.9973, 0.4922, 0.9571], ["Ti", 0.4379, 0.6348, 0.882], ["O", 0.7554, 0.9745, 0.8461], ["Ti", 0.1733, 0.3131, 0.8755], ["O", 0.4989, 0.0253, 0.6675], ["O", 0.8402, 0.5796, 0.8293], ["N", 0.3354, 0.6918, 0.6736], ["N", 0.4702, 0.4905, 0.6752], ["Ti", 0.9771, 0.3216, 0.8213], ["O", 0.8399, 0.3295, 0.717], ["Ti", 0.1944, 0.2382, 0.7591], ["O", 0.3219, 0.8891, 0.7838], ["Ti", 0.9997, 0.6133, 0.8156], ["O", 0.5246, 0.9961, 0.9585], ["O", 0.4853, 0.6586, 0.7187], ["O", 0.0128, 0.9763, 0.6708], ["O", 0.3382, 0.7277, 0.8545], ["O", 0.3442, 0.2025, 0.9591], ["Hf", 0.7019, 0.9894, 0.7942], ["O", 0.7542, 0.7865, 0.7276], ["Hf", 0.2365, 0.9956, 0.8057], ["O", 0.3627, 0.3166, 0.7307], ["Hf", 0.4834, 0.9421, 0.859], ["N", 0.8202, 0.2781, 0.8462], ["O", 0.1521, 0.8284, 0.959], ["Ti", 0.7144, 0.3107, 0.8051], ["N", 0.9204, 0.4197, 0.7922], ["Ti", 0.1388, 0.7685, 0.7537], ["O", 0.0137, 0.0254, 0.9583], ["O", 0.0169, 0.309, 0.9049], ["Hf", 0.1541, 0.9997, 0.698], ["Ti", 0.9969, 0.3572, 0.6886], ["O", 0.6474, 0.1392, 0.7864], ["O", 0.9056, 0.1464, 0.8026], ["Ti", 0.7516, 0.8799, 0.8825], ["Ti", 0.5364, 0.9668, 0.92], ["O", 0.5023, 0.5748, 0.8506], ["O", 0.8248, 0.884, 0.7937], ["N", 0.6399, 0.1051, 0.8879], ["N", 0.1737, 0.3424, 0.9552], ["N", 0.5564, 0.8255, 0.8934], ["Ti", 0.3628, 0.8686, 0.6881], ["O", 0.0675, 0.7243, 0.8563], ["O", 0.1424, 0.9484, 0.9007], ["N", 0.2946, 0.8922, 0.7262], ["O", 0.6496, 0.3951, 0.7796], ["N", 0.1806, 0.6317, 0.7751], ["Ti", 0.1293, 0.8046, 0.9205], ["Ti", 0.156, 0.4998, 0.9361], ["O", 0.7016, 0.3487, 0.9584], ["O", 0.7043, 0.4923, 0.8774], ["O", 0.8394, 0.1912, 0.672], ["O", 0.7853, 0.6197, 0.9572], ["Ti", 0.8654, 0.6723, 0.8721], ["Ti", 0.1639, 0.6354, 0.8694], ["O", 0.5941, 0.2861, 0.8364], ["O", 0.3597, 0.0152, 0.8433], ["O", 0.5628, 0.978, 0.7141]]}, "structure_after_r2scan": {"lattice_angstrom": [[9.567, 5.524, 0.0], [-9.567, 5.524, 0.0], [0.0, 0.0, 44.532]], "sites_fractional": [["Ga", 0.9953, 0.5009, 0.6282], ["Ga", 0.1657, 0.8359, 0.6294], ["Ga", 0.9976, 0.9981, 0.6306], ["Ga", 0.1648, 0.3356, 0.6287], ["Ga", 0.3317, 0.6692, 0.6306], ["Ga", 0.3296, 0.1659, 0.6327], ["Ga", 0.4931, 0.4974, 0.6323], ["Ga", 0.6636, 0.8299, 0.6325], ["Ga", 0.4992, 0.0046, 0.6263], ["Ga", 0.6614, 0.3315, 0.6322], ["Ga", 0.8277, 0.6643, 0.6313], ["Ga", 0.831, 0.1666, 0.6302], ["N", 0.1641, 0.6677, 0.6159], ["N", 0.3295, 0.0025, 0.6146], ["N", 0.1639, 0.1671, 0.6164], ["N", 0.3321, 0.5032, 0.6156], ["N", 0.5005, 0.8346, 0.616], ["N", 0.4958, 0.3324, 0.6169], ["N", 0.6619, 0.6637, 0.6166], ["N", 0.8298, 0.998, 0.6173], ["N", 0.6681, 0.1708, 0.6152], ["N", 0.8271, 0.4986, 0.6161], ["N", 0.9954, 0.8293, 0.6162], ["N", 0.9965, 0.3338, 0.615], ["Ga", 0.1669, 0.6671, 0.5717], ["Ga", 0.3324, 0.0011, 0.5714], ["Ga", 0.167, 0.1666, 0.5723], ["Ga", 0.3341, 0.5008, 0.5719], ["Ga", 0.5007, 0.833, 0.572], ["Ga", 0.4994, 0.3332, 0.5728], ["Ga", 0.6657, 0.666, 0.5726], ["Ga", 0.8325, 0.9993, 0.5726], ["Ga", 0.6678, 0.1685, 0.5716], ["Ga", 0.8316, 0.4997, 0.5721], ["Ga", 0.999, 0.8322, 0.5721], ["Ga", 0.9995, 0.3331, 0.5715], ["N", 0.0, 0.5, 0.5574], ["N", 0.1667, 0.8333, 0.5574], ["N", 0.0, 0.0, 0.5574], ["N", 0.1667, 0.3333, 0.5574], ["N", 0.3333, 0.6667, 0.5574], ["N", 0.3333, 0.1667, 0.5574], ["N", 0.5, 0.5, 0.5574], ["N", 0.6667, 0.8333, 0.5574], ["N", 0.5, 0.0, 0.5574], ["N", 0.6667, 0.3333, 0.5574], ["N", 0.8333, 0.6667, 0.5574], ["N", 0.8333, 0.1667, 0.5574], ["Ga", 0.0, 0.5, 0.5134], ["Ga", 0.1667, 0.8333, 0.5134], ["Ga", 0.0, 0.0, 0.5134], ["Ga", 0.1667, 0.3333, 0.5134], ["Ga", 0.3333, 0.6667, 0.5134], ["Ga", 0.3333, 0.1667, 0.5134], ["Ga", 0.5, 0.5, 0.5134], ["Ga", 0.6667, 0.8333, 0.5134], ["Ga", 0.5, 0.0, 0.5134], ["Ga", 0.6667, 0.3333, 0.5134], ["Ga", 0.8333, 0.6667, 0.5134], ["Ga", 0.8333, 0.1667, 0.5134], ["N", 0.1667, 0.6667, 0.499], ["N", 0.3333, 1.0, 0.499], ["N", 0.1667, 0.1667, 0.499], ["N", 0.3333, 0.5, 0.499], ["N", 0.5, 0.8333, 0.499], ["N", 0.5, 0.3333, 0.499], ["N", 0.6667, 0.6667, 0.499], ["N", 0.8333, 1.0, 0.499], ["N", 0.6667, 0.1667, 0.499], ["N", 0.8333, 0.5, 0.499], ["N", 0.0, 0.8333, 0.499], ["N", 1.0, 0.3333, 0.499], ["Ga", 0.1667, 0.6667, 0.4551], ["Ga", 0.3333, 1.0, 0.4551], ["Ga", 0.1667, 0.1667, 0.4551], ["Ga", 0.3333, 0.5, 0.4551], ["Ga", 0.5, 0.8333, 0.4551], ["Ga", 0.5, 0.3333, 0.4551], ["Ga", 0.6667, 0.6667, 0.4551], ["Ga", 0.8333, 1.0, 0.4551], ["Ga", 0.6667, 0.1667, 0.4551], ["Ga", 0.8333, 0.5, 0.4551], ["Ga", 0.0, 0.8333, 0.4551], ["Ga", 1.0, 0.3333, 0.4551], ["N", 0.0, 0.5, 0.4407], ["N", 0.1667, 0.8333, 0.4407], ["N", 0.0, 0.0, 0.4407], ["N", 0.1667, 0.3333, 0.4407], ["N", 0.3333, 0.6667, 0.4407], ["N", 0.3333, 0.1667, 0.4407], ["N", 0.5, 0.5, 0.4407], ["N", 0.6667, 0.8333, 0.4407], ["N", 0.5, 0.0, 0.4407], ["N", 0.6667, 0.3333, 0.4407], ["N", 0.8333, 0.6667, 0.4407], ["N", 0.8333, 0.1667, 0.4407], ["Ga", 0.0, 0.5, 0.3968], ["Ga", 0.1667, 0.8333, 0.3968], ["Ga", 0.0, 0.0, 0.3968], ["Ga", 0.1667, 0.3333, 0.3968], ["Ga", 0.3333, 0.6667, 0.3968], ["Ga", 0.3333, 0.1667, 0.3968], ["Ga", 0.5, 0.5, 0.3968], ["Ga", 0.6667, 0.8333, 0.3968], ["Ga", 0.5, 0.0, 0.3968], ["Ga", 0.6667, 0.3333, 0.3968], ["Ga", 0.8333, 0.6667, 0.3968], ["Ga", 0.8333, 0.1667, 0.3968], ["N", 0.1667, 0.6667, 0.3824], ["N", 0.3333, 1.0, 0.3824], ["N", 0.1667, 0.1667, 0.3824], ["N", 0.3333, 0.5, 0.3824], ["N", 0.5, 0.8333, 0.3824], ["N", 0.5, 0.3333, 0.3824], ["N", 0.6667, 0.6667, 0.3824], ["N", 0.8333, 1.0, 0.3824], ["N", 0.6667, 0.1667, 0.3824], ["N", 0.8333, 0.5, 0.3824], ["N", 0.0, 0.8333, 0.3824], ["N", 1.0, 0.3333, 0.3824], ["H", 0.3333, 1.0, 0.3595], ["H", 0.1667, 0.1667, 0.3595], ["H", 0.3333, 0.5, 0.3595], ["H", 0.5, 0.8333, 0.3595], ["H", 0.6667, 0.6667, 0.3595], ["H", 0.6667, 0.1667, 0.3595], ["H", 0.8333, 0.5, 0.3595], ["H", 0.0, 0.8333, 0.3595], ["H", 1.0, 0.3333, 0.3595], ["Ga", 0.0006, 0.499, 0.9995], ["Ga", 0.1672, 0.8339, 0.0001], ["Ga", 0.0009, 0.0007, 0.9995], ["Ga", 0.1693, 0.3344, 0.999], ["Ga", 0.3311, 0.6624, 0.9995], ["Ga", 0.3342, 0.1678, 0.9998], ["Ga", 0.4996, 0.4967, 0.0035], ["Ga", 0.6646, 0.8283, 0.9999], ["Ga", 0.5028, 0.9994, 0.9997], ["Ga", 0.6689, 0.3328, 0.9995], ["Ga", 0.8301, 0.6621, 0.9991], ["Ga", 0.8368, 0.1664, 0.9994], ["N", 0.1662, 0.6662, 0.0139], ["N", 0.3356, 0.0008, 0.0135], ["N", 0.1676, 0.1672, 0.0146], ["N", 0.3332, 0.4994, 0.0152], ["N", 0.4978, 0.8295, 0.0136], ["N", 0.5037, 0.3306, 0.0151], ["N", 0.6682, 0.6647, 0.0153], ["N", 0.8309, 0.9962, 0.0139], ["N", 0.6699, 0.1669, 0.0137], ["N", 0.8358, 0.5, 0.014], ["N", 0.9974, 0.8307, 0.0131], ["N", 0.0029, 0.3351, 0.0142], ["Ga", 0.1664, 0.6663, 0.0579], ["Ga", 0.3339, 0.0006, 0.0578], ["Ga", 0.1669, 0.1673, 0.0581], ["Ga", 0.3324, 0.4997, 0.0586], ["Ga", 0.4996, 0.8325, 0.0578], ["Ga", 0.5007, 0.3323, 0.0586], ["Ga", 0.6676, 0.667, 0.0587], ["Ga", 0.833, 0.9996, 0.0578], ["Ga", 0.6675, 0.167, 0.0578], ["Ga", 0.8339, 0.5002, 0.058], ["Ga", 0.9992, 0.8329, 0.0576], ["Ga", 0.0008, 0.3338, 0.0579], ["N", 0.0, 0.5, 0.0727], ["N", 0.1667, 0.8333, 0.0727], ["N", 0.0, 0.0, 0.0727], ["N", 0.1667, 0.3333, 0.0727], ["N", 0.3333, 0.6667, 0.0727], ["N", 0.3333, 0.1667, 0.0727], ["N", 0.5, 0.5, 0.0727], ["N", 0.6667, 0.8333, 0.0727], ["N", 0.5, 0.0, 0.0727], ["N", 0.6667, 0.3333, 0.0727], ["N", 0.8333, 0.6667, 0.0727], ["N", 0.8333, 0.1667, 0.0727], ["Ga", 0.0, 0.5, 0.1166], ["Ga", 0.1667, 0.8333, 0.1166], ["Ga", 0.0, 0.0, 0.1166], ["Ga", 0.1667, 0.3333, 0.1166], ["Ga", 0.3333, 0.6667, 0.1166], ["Ga", 0.3333, 0.1667, 0.1166], ["Ga", 0.5, 0.5, 0.1166], ["Ga", 0.6667, 0.8333, 0.1166], ["Ga", 0.5, 0.0, 0.1166], ["Ga", 0.6667, 0.3333, 0.1166], ["Ga", 0.8333, 0.6667, 0.1166], ["Ga", 0.8333, 0.1667, 0.1166], ["N", 0.1667, 0.6667, 0.131], ["N", 0.3333, 1.0, 0.131], ["N", 0.1667, 0.1667, 0.131], ["N", 0.3333, 0.5, 0.131], ["N", 0.5, 0.8333, 0.131], ["N", 0.5, 0.3333, 0.131], ["N", 0.6667, 0.6667, 0.131], ["N", 0.8333, 1.0, 0.131], ["N", 0.6667, 0.1667, 0.131], ["N", 0.8333, 0.5, 0.131], ["N", 0.0, 0.8333, 0.131], ["N", 1.0, 0.3333, 0.131], ["Ga", 0.1667, 0.6667, 0.175], ["Ga", 0.3333, 1.0, 0.175], ["Ga", 0.1667, 0.1667, 0.175], ["Ga", 0.3333, 0.5, 0.175], ["Ga", 0.5, 0.8333, 0.175], ["Ga", 0.5, 0.3333, 0.175], ["Ga", 0.6667, 0.6667, 0.175], ["Ga", 0.8333, 1.0, 0.175], ["Ga", 0.6667, 0.1667, 0.175], ["Ga", 0.8333, 0.5, 0.175], ["Ga", 0.0, 0.8333, 0.175], ["Ga", 1.0, 0.3333, 0.175], ["N", 0.0, 0.5, 0.1893], ["N", 0.1667, 0.8333, 0.1893], ["N", 0.0, 0.0, 0.1893], ["N", 0.1667, 0.3333, 0.1893], ["N", 0.3333, 0.6667, 0.1893], ["N", 0.3333, 0.1667, 0.1893], ["N", 0.5, 0.5, 0.1893], ["N", 0.6667, 0.8333, 0.1893], ["N", 0.5, 0.0, 0.1893], ["N", 0.6667, 0.3333, 0.1893], ["N", 0.8333, 0.6667, 0.1893], ["N", 0.8333, 0.1667, 0.1893], ["Ga", 0.0, 0.5, 0.2333], ["Ga", 0.1667, 0.8333, 0.2333], ["Ga", 0.0, 0.0, 0.2333], ["Ga", 0.1667, 0.3333, 0.2333], ["Ga", 0.3333, 0.6667, 0.2333], ["Ga", 0.3333, 0.1667, 0.2333], ["Ga", 0.5, 0.5, 0.2333], ["Ga", 0.6667, 0.8333, 0.2333], ["Ga", 0.5, 0.0, 0.2333], ["Ga", 0.6667, 0.3333, 0.2333], ["Ga", 0.8333, 0.6667, 0.2333], ["Ga", 0.8333, 0.1667, 0.2333], ["N", 0.1667, 0.6667, 0.2477], ["N", 0.3333, 1.0, 0.2477], ["N", 0.1667, 0.1667, 0.2477], ["N", 0.3333, 0.5, 0.2477], ["N", 0.5, 0.8333, 0.2477], ["N", 0.5, 0.3333, 0.2477], ["N", 0.6667, 0.6667, 0.2477], ["N", 0.8333, 1.0, 0.2477], ["N", 0.6667, 0.1667, 0.2477], ["N", 0.8333, 0.5, 0.2477], ["N", 0.0, 0.8333, 0.2477], ["N", 1.0, 0.3333, 0.2477], ["H", 0.3333, 1.0, 0.2706], ["H", 0.1667, 0.1667, 0.2706], ["H", 0.3333, 0.5, 0.2706], ["H", 0.5, 0.8333, 0.2706], ["H", 0.6667, 0.6667, 0.2706], ["H", 0.6667, 0.1667, 0.2706], ["H", 0.8333, 0.5, 0.2706], ["H", 0.0, 0.8333, 0.2706], ["H", 1.0, 0.3333, 0.2706], ["Ti", 0.4673, 0.316, 0.6956], ["N", 0.5279, 0.8563, 0.7616], ["O", 0.1604, 0.6521, 0.9092], ["O", 0.1551, 0.0411, 0.8408], ["Ti", 0.6444, 0.6454, 0.696], ["O", 0.8849, 0.8588, 0.8596], ["O", 0.1796, 0.3871, 0.8286], ["O", 0.4932, 0.4889, 0.9623], ["O", 0.9651, 0.6899, 0.9082], ["O", 1.0, 0.1847, 0.8583], ["O", 0.8584, 0.0458, 0.9071], ["Hf", 0.9223, 0.9273, 0.754], ["N", 0.4812, 0.5096, 0.9081], ["N", 0.3423, 0.3156, 0.8563], ["Ti", 0.3915, 0.7373, 0.7893], ["O", 0.5286, 0.8781, 0.8164], ["Hf", 0.8223, 0.5009, 0.7026], ["O", 0.1574, 0.3702, 0.6693], ["Ti", 0.6578, 0.1824, 0.6989], ["O", 0.6464, 0.7818, 0.9592], ["O", 0.4167, 0.596, 0.7986], ["O", 0.0383, 0.8489, 0.7337], ["O", 0.3722, 0.1036, 0.7766], ["Hf", 0.9678, 0.02, 0.8279], ["O", 0.142, 0.463, 0.7176], ["Ti", 0.6392, 0.6373, 0.9406], ["O", 0.6626, 0.7958, 0.6736], ["O", 0.1977, 0.8614, 0.6713], ["O", 0.2543, 0.5123, 0.8904], ["O", 0.7413, 0.7309, 0.9033], ["Ti", 0.3538, 0.4287, 0.8202], ["O", 0.0849, 0.0993, 0.7298], ["Ti", 0.0537, 0.469, 0.7568], ["O", 0.7915, 0.0116, 0.7483], ["Ti", 0.6766, 0.2961, 0.8782], ["Ti", 0.8571, 0.201, 0.8843], ["O", 0.8033, 0.6366, 0.6735], ["O", 0.9723, 0.4891, 0.6706], ["N", 0.5361, 0.1919, 0.7291], ["Ti", 0.5203, 0.4288, 0.8745], ["O", 0.3457, 0.3165, 0.789], ["N", 0.6488, 0.3224, 0.6758], ["O", 0.0938, 0.0567, 0.7864], ["Ti", 0.8289, 0.4753, 0.934], ["O", 0.0608, 0.7829, 0.7917], ["O", 0.1054, 0.3251, 0.7665], ["Ti", 0.3355, 0.3323, 0.9384], ["N", 0.2087, 0.2192, 0.9058], ["O", 0.831, 0.3536, 0.9052], ["N", 0.3244, 0.1681, 0.6761], ["Ti", 0.6288, 0.8608, 0.7279], ["O", 0.4909, 0.248, 0.8928], ["Hf", 0.2937, 0.1154, 0.8773], ["O", 0.2895, 0.6264, 0.9584], ["O", 0.057, 0.5114, 0.8462], ["Ti", 0.0087, 0.1613, 0.9385], ["O", 0.9898, 0.5882, 0.7356], ["Ti", 0.3272, 0.5416, 0.6951], ["Ti", 0.4487, 0.996, 0.7509], ["Ti", 0.484, 0.281, 0.7606], ["O", 0.8808, 0.1788, 0.9595], ["O", 0.3667, 0.9134, 0.9029], ["O", 0.6558, 0.4977, 0.7197], ["O", 0.9967, 0.4982, 0.9557], ["Ti", 0.4494, 0.6345, 0.8831], ["O", 0.7333, 0.9837, 0.8508], ["Ti", 0.1739, 0.3176, 0.877], ["O", 0.4958, 0.021, 0.6674], ["O", 0.86, 0.6055, 0.8399], ["N", 0.3335, 0.6895, 0.6738], ["N", 0.4702, 0.4872, 0.6761], ["Ti", 0.9751, 0.3269, 0.8238], ["O", 0.8372, 0.3246, 0.717], ["Ti", 0.1894, 0.2286, 0.7609], ["O", 0.3221, 0.8732, 0.7848], ["Ti", 0.0007, 0.6197, 0.8197], ["O", 0.5283, 0.9987, 0.9591], ["O", 0.4842, 0.6561, 0.7188], ["O", 0.0123, 0.9788, 0.6709], ["O", 0.3646, 0.7253, 0.8558], ["O", 0.3463, 0.2026, 0.9593], ["Hf", 0.7075, 0.9971, 0.7918], ["O", 0.7525, 0.7816, 0.7291], ["Hf", 0.2393, 0.968, 0.8101], ["O", 0.3636, 0.3068, 0.7327], ["Hf", 0.5121, 0.939, 0.8574], ["N", 0.811, 0.2739, 0.8482], ["O", 0.1699, 0.8387, 0.9592], ["Ti", 0.7166, 0.3205, 0.8097], ["N", 0.9193, 0.4278, 0.7963], ["Ti", 0.132, 0.7589, 0.753], ["O", 0.0171, 0.0283, 0.9589], ["O", 0.0292, 0.3165, 0.9058], ["Hf", 0.1509, 0.9982, 0.6979], ["Ti", 0.9964, 0.3521, 0.6884], ["O", 0.6523, 0.1473, 0.792], ["O", 0.9066, 0.1503, 0.8054], ["Ti", 0.7566, 0.8942, 0.8841], ["Ti", 0.5342, 0.9652, 0.9208], ["O", 0.5218, 0.5789, 0.8515], ["O", 0.8247, 0.8896, 0.796], ["N", 0.6387, 0.1064, 0.8908], ["N", 0.1786, 0.3453, 0.9555], ["N", 0.5604, 0.8249, 0.8963], ["Ti", 0.3603, 0.8668, 0.6877], ["O", 0.1388, 0.7666, 0.847], ["O", 0.1529, 0.9592, 0.9015], ["N", 0.2938, 0.8859, 0.7269], ["O", 0.6371, 0.3874, 0.7825], ["N", 0.1896, 0.6232, 0.7726], ["Ti", 0.1654, 0.826, 0.9203], ["Ti", 0.1562, 0.5027, 0.9352], ["O", 0.7044, 0.3533, 0.9581], ["O", 0.7194, 0.4919, 0.8936], ["O", 0.8398, 0.1887, 0.672], ["O", 0.7898, 0.6229, 0.957], ["Ti", 0.854, 0.6851, 0.8795], ["Ti", 0.1851, 0.652, 0.8686], ["O", 0.6184, 0.3458, 0.8425], ["O", 0.3877, 0.0227, 0.8442], ["O", 0.5652, 0.9798, 0.7138]]}, "definitions": "The barrier for holes is the channel's valence edge less the insulator's, and that for electrons is the insulator's conduction edge less the channel's. By our own rule, the glass's valence edge passes over one filled level for every 20 anions, which in oxides usually puts it 0.2 to 0.7 eV under the highest, and with nitrogen can put it further. Its conduction edge passes over up to as many empty levels that are spread over fewer than ten atoms.", "run_times": ["r²SCAN and HSE06 on the channel's crystal (4 atoms): 11 s on 16 vCPUs (Intel Xeon).", "melt, quench and vibrations of the glass with PET-MAD, 6 runs (110 atoms): 1,026 to 2,282 s each on 4 vCPUs (AMD EPYC, Intel Xeon).", "r²SCAN relaxation of the glass in the DFT code, 6 runs (110 atoms): 289 to 811 s each on 16 vCPUs (AMD EPYC, Intel Xeon).", "levels of the glass in the DFT code, once with HSE06 and twice with dielectric-dependent PBE0, 6 runs (110 atoms): 410 to 953 s each on 16 vCPUs (AMD EPYC).", "melt and quench of the insulator on the channel with PET-MAD, 10 runs (289 atoms): 1,059 to 1,849 s each on 16 vCPUs (AMD EPYC, Intel Xeon).", "r²SCAN relaxation of the stack in the DFT code, 10 runs (379 atoms): 529 to 1,049 s each on 16 vCPUs (AMD EPYC, Intel Xeon)."]}